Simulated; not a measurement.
{"formula": "BPO4", "space_group": "I-4", "property": "second-order optical susceptibility", "method": {"name": "r²SCAN perturbation theory to third order, for the electrons at low frequency with the ions held", "program": "The DFT code, with our own scripts for the figures over directions", "known_error": "In our tests on 17 crystals with gaps over 1.5 eV in r²SCAN, a main entry was typically 15% from the one measured with infrared light and at worst 3 times it, in NaNO₂, and small entries were far rougher."}, "notes": ["The response has local fields but no excitons, and keeps r²SCAN's own gap, which is about 8.3 eV on its k-mesh, though a mesh can miss the band edges.", "d is half of χ⁽²⁾, in Voigt's notation with x, y and z along a, b and c. Symmetry, and Kleinman's at low frequency, gives the entries that aren't listed, and all change sign in the inverted crystal.", "A powder's d is Kurtz and Perry's root mean square over orientations, which ignores phase matching. The largest d is a size, without its sign.", "Miller's ratio is the powder's d over the cube of the mean linear susceptibility.", "The remaining notes are on the crystal's structure and ground state.", "The gap in r²SCAN is typically 20 to 30% too narrow, by our tests."], "structure": {"cell": {"a": 4.351, "c": 6.66}, "sites": [["B", "2a", 0, 0, 0], ["P", "2c", 0, 0.5, 0.25], ["O", "8g", 0.1387, 0.2414, 0.1231]], "relaxed_in": "r²SCAN", "starting_structure": "a measured one from the Crystallography Open Database"}, "values": {"powder_d_pm_per_V": 0.73, "largest_d_with_pump_and_harmonic_polarised_alike_pm_per_V": 1.0, "light_polarised_for_that_d": "at θ = 55° from z and φ = 43° from x", "d_pm_per_V": {"d14": 0.87, "d31": 0.07}, "refractive_indices_for_light_polarised": {"across c": 1.588, "along c": 1.595}, "miller_ratio_pm_per_V": 0.205}, "measured": ["Measured: refractive index 1.6059 (in the basal plane, ordinary index at 400 nm).", "Measured: refractive index 1.6117 (along c, extraordinary index at 400 nm).", "Measured: refractive index 1.5947 (cristobalite type, at 589 nm, in the basal plane)."], "ground_state": {"method": "r²SCAN", "program": "dft", "energy_above_hull_meV_per_atom": 0, "magnetic_order": "none"}, "run_times": {"this_property": ["r²SCAN DFPT Raman tensors and χ⁽²⁾ with their ground state (6 atoms, 4×4×4 k-mesh, 4×4×4 k-mesh for the density and further k-points of its own for the field's response): 5 s on 16 vCPUs (AMD EPYC)."]}}